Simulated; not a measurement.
{"formula": "Sr2Ag5Ga4", "space_group": "Fmmm", "property": "relaxed structure and formation energy", "method": {"name": "r²SCAN", "program": "dft", "known_error": "On alloys and other crystals with few anions or none in our tests, it missed measured formation enthalpies by 0.05 eV per atom and volumes by 1.5% on average. Its competing phases and elements may have used any of our builds. Put on one zero, their energies agreed within 0.13 meV per atom in nine of ten, but about one magnetic run in fifty ended in another state."}, "notes": ["A learned potential took the relaxation's first steps, and DFT finished it. No distortion of lower symmetry was looked for, except any that an order of spins or orbitals brings, so the crystal may be unstable against one.", "The hull is built from a list of measured and predicted phases of these elements, in the same method. Most of those were relaxed by a learned potential and then loosely by DFT, which in a few left the potential's cell as it was.", "In our tests the cohesive energies of 22 transition metals missed by 0.4 eV per atom on average, and a compound carries its elements' errors in proportion.", "The states at the Fermi level are averaged over about 0.1 eV.", "A label such as Ag1 counts that element's sites, in the structure's order.", "The formation energy is relative to fcc Sr (ferromagnetic in r²SCAN, unlike the real metal; the moments lower that metal by about 8 meV per Sr atom), fcc Ag and α-Ga.", "Our list of phases has no other structure of this formula, so none was compared."], "structure": {"cell": {"a": 6.001, "b": 9.907, "c": 16.109}, "sites": [["Sr", "8i", 0, 0, 0.3592], ["Ag", "4a", 0, 0, 0], ["Ag", "8e", 0.25, 0.25, 0], ["Ag", "8f", 0.25, 0.25, 0.25], ["Ga", "16m", 0, 0.147, 0.1317]], "relaxed_in": "r²SCAN", "before_relaxation": {"source": "a calculated one from the Alexandria database", "space_group": "Fmmm", "cell": {"a": 6.052, "b": 10.095, "c": 16.253}, "sites": [["Sr", "8i", 0, 0, 0.3603], ["Ag", "4a", 0, 0, 0], ["Ag", "8e", 0.25, 0.25, 0], ["Ag", "8f", 0.25, 0.25, 0.25], ["Ga", "16m", 0, 0.1498, 0.1313]]}}, "values": {"formation_energy_eV_per_atom": -0.255, "energy_above_hull_meV_per_atom": 74, "cohesive_energy_eV_per_atom": 2.92, "band_gap_eV": 0.0, "states_at_fermi_level_per_eV_per_atom": 0.38, "unenhanced_sommerfeld_coefficient_mJ_per_K2_per_mol_of_atoms": 0.89, "density_g_per_cm3": 6.89, "volume_Å3_per_atom": 21.77, "magnetic_order": "none", "dimensions_of_bonding": 3, "is_polar": false, "nearest_neighbours_Å": {"Ag–Ga": 2.57, "Sr–Ga": 3.34}, "neighbours": {"Sr": "8 Ga (4 at 3.34, 2 at 3.50 and 2 at 3.94 Å) and 10 Ag (4 at 3.39, 4 at 3.68 and 2 at 3.76 Å)", "Ag1": "4 Ga at 2.57 Å, 4 Ag at 2.90 Å and 4 Sr at 3.76 Å [icosahedron]", "Ag2": "4 Ga at 2.79 Å, 4 Ag (2 at 2.90 and 2 at 3.00 Å) and 4 Sr at 3.68 Å", "Ag3": "4 Ga at 2.63 Å, 2 Ag at 3.00 Å and 4 Sr at 3.39 Å", "Ga": "5 Ag (1 at 2.57, 2 at 2.63 and 2 at 2.79 Å), 1 Ga at 2.91 Å and 4 Sr (2 at 3.34, 1 at 3.50 and 1 at 3.94 Å) [2 more Ga at 3.63 Å]"}, "lowest_mixture_of_other_formulas": [{"formula": "SrGa2", "space_group": "P6/mmm", "share_of_atoms": 0.545, "formation_energy_eV_per_atom": -0.602, "structure_is_from": "the Materials Project"}, {"formula": "Ag", "share_of_atoms": 0.455}], "energy_above_that_mixture_meV_per_atom": 74}, "notes_on_the_results": {"notes": ["No lower state came from starting with parallel spins."]}, "run_times": {"relaxation_and_ground_state": ["The learned potential PET-MAD, first guess at the structure, which DFT may not use (11 atoms): 10 s on 4 vCPUs (AMD EPYC).", "r²SCAN single point, 5 runs (11 atoms): from 12 s (135 k-points, light settings) to 35 s (384 k-points) on 4 vCPUs (AMD EPYC), summing to 1.7 min.", "r²SCAN relaxation (11 atoms, 189 k-points, 5 steps): 11 s on 16 vCPUs (AMD EPYC).", "r²SCAN single point with band energies (11 atoms, 192 k-points, bands at 176 k-points): 16 s on 16 vCPUs (AMD EPYC).", "Together these used 15 vCPU-minutes."]}}